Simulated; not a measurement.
{"step": "HCOOH* → HCO* + OH*", "covered_by": "hfac*, 3 in the cell, or 1.9 a nm²", "abbreviations": {"hfac": "hexafluoroacetylacetonate, C5HO2F6"}, "face": "Ir(111)", "about": "Part of a network of reactions for the thermal atomic layer deposition of Ir on itself. The slab was cut from the crystal at rev-vdW-DF2's lattice (a = 3.859 Å), and is 11.1 Å thick, with its lowest 67% of atoms held. In rev-vdW-DF2's tests of this slab with Cl, CO and an adatom, a finer k-mesh than the energies' moved an energy of adsorption by up to 0.02 eV (1.0%), a wider cell (where the site was the same) by 0.05 eV (2.3%), and more held layers by 0.06 eV (2.9%), where the percentages are of those energies' mean size.", "method": "Plane-wave PAW DFT in our DFT code. rev-vdW-DF2 made the structures and vibrations, from starts that learned potentials proposed, and r²SCAN+rVV10, optB88-vdW and RPBE are single points on those structures. optB88-vdW is close kin to rev-vdW-DF2, so their agreement shows little. RPBE has no dispersion, so it binds large fragments too weakly, to the slab and to each other. A star marks what is adsorbed. Energies are electronic, with no zero-point energy unless they say so. PET-MAD ran with D3 dispersion. The slab is Ir150, with its lowest 100 atoms held, in a cell of 1.61 nm² by 30 Å, with a dipole correction. Its k-mesh is 2×2 shifted for structures and 3×3 shifted for energies, which are extrapolated from a Gaussian smearing of 0.2 eV. Each energy had a search for lower electronic states. rev-vdW-DF2's also tested for a magnet, and the other methods have spin only where it found one. In a bond or a structure the slab's atoms are marked (s) and the layer's (l), and z is from the slab's highest atom under the layer alone. Atoms count as bonded within 1.22 times the sum of their covalent radii plus 0.1 Å, and hollows of different stacking aren't told apart. Wavenumbers are with the slab held still, so by the reduced mass the stretch of a bond to one of its atoms is too low, by up to about half where that atom is much the lighter. The layer is held still too, so the stretch of a heavy atom's bond to one of its light atoms can be several times too low. The layer's copies are spectators, and whatever the equation names is added to them. Every structure has that same count, which stay whole on the slab but are arranged anew, and its energy is taken against the layer alone, as its own search arranged it, which needn't be the lowest way. What is added can squeeze the spectators into the rest of a small cell, which can cost more than on a wide face at this coverage. Only a metal atom that is added, bare or in a complex, may bond to spectators, and not if one of its ligands is their like. Any other bond to one counts as another species, and so as another step. Whether such a layer would form, or last at a process's temperature, isn't tested here. Each reactant and product is at its lowest found, in a cell of its own with the whole layer.", "the_layer_alone_in_rev-vdW-DF2": {"copies_by_their_bonds": {"C to 1 Ir (×2); O to 1 Ir (×2)": 3}}, "search": "The learned potential PET-MAD began 18 scans and 40 guesses with the bonds half made, tried tops in 64 further arrangements of the spectators, and refined the lowest. DFT tried 3 of its lowest paths, and a lower one may exist. Moves between sites, of the spectators too, are taken to be faster than the step.", "known_errors": ["Against 15 barriers of small molecules on Ru, Rh, Ir and NiAl, derived from measurements (three are those of functionals that match molecular beams, one of them RPBE), the mean absolute error was 0.41 eV (46% of the mean size) in rev-vdW-DF2, 0.50 (55%) in r²SCAN+rVV10, 0.35 (39%) in optB88-vdW and 0.16 (18%) in RPBE. On average rev-vdW-DF2 put the 7 from the gas 0.56 eV (77%) too low, the 5 splittings on the surface 0.29 eV (31%) too low and the 3 recombinations 0.28 eV (22%) too high. In rev-vdW-DF2, 29 differences between them of over 0.2 eV (0.87 on average) were 58% off, and 86% had the right sign. So rev-vdW-DF2 missed our pass mark (0.2 eV and 25%, with differences under 50% off and 85% right in sign). RPBE met it. Trends between faces are barely tested. No measured case had a halogen, a precursor or a large ligand, or was on Mo or a silicide.", "That check is of clean faces. Among spectators only two values were checked, water's binding among O on Ru and CO's barrier to burning among O on Rh (with 0.44 of a layer, against the measured 0.5), and the mean absolute error was 0.18 eV (20% of the mean size) in rev-vdW-DF2, 0.33 (37%) in r²SCAN+rVV10, 0.18 (21%) in optB88-vdW and 0.27 (30%) in RPBE. These are too few for a pass.", "A lower arrangement may exist. A fragment that is no step's reactant has seldom had such a start.", "Of 161 random states and tops on covered faces, a search twice as long from another seed found one lower by over 0.1 eV for 29 (18%), by 1.12 eV at most, and only a higher one for 25. It found one for 1 of the 2 that had none.", "In 14 random cases with no spin in the narrower cells, VASP's r²SCAN+rVV10 gave the saddles' heights over their two ends within 0.008 eV of this program's on average (1.0% of their mean size), and 0.04 eV at worst."], "outcome": "The top is a saddle that was converged on DFT's forces, with a negative curvature along its mode. DFT relaxations from its two sides gave the structures before and after it. Those could stop at 0.05 eV/Å, so either may be a shelf and no true minimum.", "top_above_the_reactants_eV": {"covered": {"rev-vdW-DF2": 0.48, "r²SCAN+rVV10": 0.33, "optB88-vdW": 0.54, "RPBE": 1.17, "range": "0.84 eV, 133% of their mean size (0.21 eV without RPBE)"}, "clean": {"rev-vdW-DF2": 0.39, "r²SCAN+rVV10": 0.32, "optB88-vdW": 0.39, "RPBE": 0.68}}, "top_above_the_free_molecule_eV": {"covered": {"rev-vdW-DF2": -0.27, "r²SCAN+rVV10": -0.67, "optB88-vdW": -0.31, "RPBE": 1.3, "range": "1.97 eV, 309% of their mean size (0.40 eV without RPBE)", "signs": "differ, but only by RPBE's"}, "clean": {"rev-vdW-DF2": -0.35, "r²SCAN+rVV10": -0.65, "optB88-vdW": -0.37, "RPBE": 0.62}}, "top_above_the_products_eV": {"covered": {"rev-vdW-DF2": 0.36, "r²SCAN+rVV10": 0.37, "optB88-vdW": 0.35, "RPBE": 0.5, "range": "0.15 eV, 38% of their mean size (0.02 eV without RPBE)"}, "clean": {"rev-vdW-DF2": 0.27, "r²SCAN+rVV10": 0.32, "optB88-vdW": 0.27, "RPBE": 0.3}}, "reaction_energy_eV": {"covered": {"rev-vdW-DF2": 0.11, "r²SCAN+rVV10": -0.03, "optB88-vdW": 0.18, "RPBE": 0.67, "range": "0.70 eV, 283% of their mean size (0.21 eV without RPBE)", "signs": "too near zero to tell"}, "clean": {"rev-vdW-DF2": 0.11, "r²SCAN+rVV10": 0.0, "optB88-vdW": 0.12, "RPBE": 0.38}}, "rise_of_the_top_from_the_clean_face_eV": {"rev-vdW-DF2": 0.09, "r²SCAN+rVV10": -0.03, "optB88-vdW": 0.05, "RPBE": 0.67, "range": "0.70 eV, 333% of their mean size (0.12 eV without RPBE)", "signs": "too near zero to tell"}, "rates": {"about": "By transition-state theory, at kT/h over the highest in free energy of the top and the two sides, with no tunnelling, diffusion or count of equivalent paths. Where two fragments meet, a constant is per site, and is to be multiplied by both coverages. The adsorbate's atoms vibrate harmonically on a rigid slab, with imaginary modes and those under 50 cm⁻¹ raised to that, which understates the entropy of what is loosely bound. They leave out the layer's own vibrations and the entropy of its arrangements.", "°C": [200, 300, 400], "forward": {"rev-vdW-DF2_zero_point_change_to_the_top_eV": -0.05, "rev-vdW-DF2_prefactor_over_the_top_at_300_°C_per_s": "3.4e+11", "log10_rate_constant_per_s": {"rev-vdW-DF2": [6.9, 7.7, 8.3], "r²SCAN+rVV10": [8.4, 9.0, 9.4], "optB88-vdW": [6.3, 7.2, 7.9], "RPBE": [-0.5, 1.6, 3.1], "range": [8.9, 7.4, 6.3], "range_without_RPBE": [2.1, 1.8, 1.5]}}, "backward": {"rev-vdW-DF2_zero_point_change_to_the_top_eV": 0.0, "rev-vdW-DF2_prefactor_over_the_top_at_300_°C_per_s": "2.5e+12", "log10_rate_constant_per_s": {"rev-vdW-DF2": [8.5, 9.2, 9.7], "r²SCAN+rVV10": [8.5, 9.1, 9.6], "optB88-vdW": [8.6, 9.3, 9.7], "RPBE": [7.1, 8.0, 8.6], "range": [1.5, 1.3, 1.1], "range_without_RPBE": [0.1, 0.2, 0.1]}}, "from_the_gas": {"about": "Of an ideal gas that is trapped at every collision, and then either leaves or takes this step, on 15 sites a nm². It assumes a free way to where the path begins, which may be a ready hole in the layer, so the real chance may be orders of magnitude lower.", "collisions_per_site_and_s_at_10_Pa": [12000.0, 11000.0, 10000.0], "log10_chance_per_collision_if_the_way_in_is_free": {"rev-vdW-DF2": [-2.3, -2.7, -3.0], "r²SCAN+rVV10": [0.0, -0.1, -0.3], "optB88-vdW": [-1.9, -2.4, -2.7], "RPBE": [-19.0, -16.5, -14.7], "range": [19.0, 16.4, 14.4], "range_without_RPBE": [2.3, 2.6, 2.7]}}}, "in_rev-vdW-DF2": {"apart": {"HCOOH*": "O to 1 Ir", "HCO*": "C to 1 Ir; O to 1 Ir", "OH*": "O to 1 Ir"}, "along_the_path": {"before": {"eV_against_the_top_on_the_structures_mesh": -0.13, "parting_C2–O4_Å": 1.53, "bonded": "O to 1 Ir (×2); C to 1 Ir"}, "top": {"eV_against_the_top_on_the_structures_mesh": 0.0, "parting_C2–O4_Å": 1.96, "bonded": "O to 1 Ir (×2); C to 1 Ir"}, "after": {"eV_against_the_top_on_the_structures_mesh": -0.12, "parting_C2–O4_Å": 2.56, "bonded": "O to 1 Ir (×2); C to 1 Ir"}}, "at_the_top": {"bonds_to_the_slab_Å": {"O1–Ir(s)": [2.11], "C2–Ir(s)": [2.05], "O4–Ir(s)": [2.06]}, "own_bonds_Å": {"O1–C2": 1.28, "C2–H3": 1.1, "O4–H5": 0.98}, "bader_charge_e": -0.51, "bader_charges_e": {"O1": -1.03, "C2": 0.76, "H3": 0.12, "O4": -0.92, "H5": 0.56}, "work_function_eV": {"the_layer_alone": 6.14, "with_it": 5.98}, "wavenumbers_cm-1": "244i 161 197 256 389 421 439 585 639 877 912 1167 1283 2967 3554", "to_the_nearest_spectators_Å": ["O1–H(l) 2.39", "H5–O(l) 2.43", "H3–F(l) 2.84"], "structure_Å": "O1 0.00 0.00 1.94; C2 -1.25 0.29 1.87; H3 -1.85 0.21 2.79; O4 -1.15 2.25 1.93; H5 -0.32 2.46 2.42; Ir(s) 0.62 0.05 -0.07; Ir(s) -2.10 0.08 0.03; Ir(s) -0.80 2.45 -0.09; H(l) 1.37 -1.86 2.57; O(l) 0.38 4.74 2.00; F(l) -4.69 0.20 2.77"}}, "notes": ["Some of the clean face's values are from a cell of another width.", "In RPBE the reactant lies above the free molecule at this structure, so barriers and rates from that state mean little there."], "doubts": ["The barrier to getting through the layer from the gas has no estimate here, and may be what limits this step."], "run_times": ["a search for a fragment's layers with the learned potential PET-MAD (234 atoms): 5,997 s on 16 vCPUs (AMD EPYC).", "anneals by molecular dynamics, and relaxations with a learned potential, and not DFT (192 atoms): 169 s on one shared H100.", "relaxations with a learned potential, and not DFT (192 atoms): 3 s on one shared H100.", "rev-vdW-DF2 relaxation of a slab in our DFT code, 4 runs (192 atoms): 476 to 725 s each on 16 vCPUs (AMD EPYC).", "a run of our DFT code that needed more memory, 3 runs (192 to 197 atoms): 254 to 481 s each on 16 vCPUs (AMD EPYC).", "a run of our DFT code that needed more memory (192 atoms): 1,212 s on 32 vCPUs (AMD EPYC).", "rev-vdW-DF2 single point on a slab in our DFT code, with a search for lower electronic states (192 atoms): 1,584 s on 60 vCPUs (Intel Xeon).", "a search for a fragment's poses with the learned potential PET-MAD (155 atoms): 1,364 s on 16 vCPUs (AMD EPYC).", "a search for a step's saddles with the learned potential PET-MAD, 2 runs (155 to 197 atoms): 1,140 to 2,914 s each on 16 vCPUs (AMD EPYC, Intel Xeon).", "a search for a fragment's poses among spectators with the learned potential PET-MAD (197 atoms): 1,610 s on 16 vCPUs (Intel Xeon).", "rev-vdW-DF2 search for a saddle and its ends in our DFT code, with the learned potential PET-MAD choosing the steps (197 atoms): 2,923 s on 16 vCPUs (AMD EPYC).", "rev-vdW-DF2 single point on a slab in our DFT code, with a search for lower electronic states, 2 runs (192 to 197 atoms): 1,171 to 1,475 s each on 32 vCPUs (AMD EPYC, Intel Xeon).", "r²SCAN+rVV10 single point on a slab in our DFT code, with a search for lower electronic states, 2 runs (192 to 197 atoms): 1,039 to 2,264 s each on 16 vCPUs (AMD EPYC, Intel Xeon).", "optB88-vdW single point on a slab in our DFT code, with a search for lower electronic states, 2 runs (192 to 197 atoms): 357 to 439 s each on 16 vCPUs (AMD EPYC, Intel Xeon).", "RPBE single point on a slab in our DFT code, with a search for lower electronic states, 2 runs (192 to 197 atoms): 304 to 331 s each on 16 vCPUs (AMD EPYC, Intel Xeon).", "rev-vdW-DF2 single point on a slab in our DFT code, with a search for lower electronic states (192 atoms): 203 s on 16 vCPUs (AMD EPYC).", "rev-vdW-DF2 force constants of an adsorbate by finite differences in our DFT code (197 atoms): 1,696 s on 16 vCPUs (AMD EPYC)."]}